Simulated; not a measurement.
{"material": "amorphous Ta₆₆Bi₂₁Si₁₃ oxide", "family": "optical oxide films and glasses", "design": {"base": "Ta", "second": "Bi", "second_percent": 21, "third": "Si", "third_percent": 13, "fourth": null, "fourth_percent": 0}, "nominal_atomic_percent": {"Bi": 6.51, "O": 68.99, "Si": 4.03, "Ta": 20.47}, "method": "One cell of this glass, which learned potentials quenched from the melt and DFT then relaxed. One cell's values scatter about the glass's. Springs kept the hot anions from pairing. So fast a quench leaves more disorder than a real glass has, and the composition may really crystallise or unmix. VASP then calculated the cells in r²SCAN+rVV10 at one k-point, without spin. A cell counts as relaxed if no force is over 0.15 eV/Å. A learned potential proposes how the ions follow a strain or a field, and directions in which it slides are pinned. That can leave one cell's modulus a fifth too high. The moduli are Voigt's averages, an upper bound. Neighbours are counted within 1.32 times the cation's usual distance to its three nearest anions, and their means are over the cations. The mean bond length averages each kind of bond's median. The formation energy is from the elements' crystals and molecules, whose runs had their own cutoff and k-meshes, with no correction. The electrons' responses are plain r²SCAN's. ε∞ and the Born charges are from our DFT code, by perturbation theory on a 3×3×3 mesh, and the ions' part of κ from its r²SCAN+rVV10 forces at one k-point. For the charges and the ions' part, our DFT code first relaxed each cell's atoms and volume again, in r²SCAN+rVV10. ε∞, the other values and any relaxed structure shown are of the cells as VASP had relaxed them. The spectrum is VASP's, of independent electrons on a 2×2×2 mesh, with the empty bands raised by HSE06's shift. Tauc's line is fitted where α is 30,000 to 200,000 per cm, and no gap is given where it ends well below the cells' lowest transitions. The index is at 633 nm, from our DFT code's ε∞, with that spectrum's dispersion.", "check_against_measurements": {"summary": "Against measurements on dense films and bulk glasses of oxides and oxynitrides, this method's mean error, and its root-mean-square error in a change, were: density 1% low and 5% (45 cases); Young's modulus 18% low and 21% (29 cases); index 1% high and 3% (34 cases); dielectric constant κ 3% low and 37% (76 cases); Tauc gap 13% low and 23% (31 cases, and 1 with no value). Over amorphous materials of all sorts, they were 1% high and 2% for 50 bond lengths, and 1% high and 13% for 53 coordination numbers. No formation energy or thermal conductivity was compared. Those cases had ε∞, the Born charges and the forces from VASP, so the index and κ with our DFT code's haven't been compared with measurements.", "properties": {"density": {"bar": "met", "least_change_taken_as_resolved": "12%"}, "Young's modulus": {"bar": "missed, with an error in a change of 21% (23% among films), against a bar of 11% and 64% for predicting no change", "least_change_taken_as_resolved": "26%"}, "refractive index": {"bar": "missed, with an error in a change of 4.1% among films, against a bar of 3.5% and 19% for predicting no change", "least_change_taken_as_resolved": "7%"}, "dielectric constant κ": {"bar": "missed, with an error in a change of 37% (45% among films), against a bar of 15% and 90% for predicting no change", "least_change_taken_as_resolved": "57%"}, "Tauc gap": {"bar": "missed, with an error in a change of 23%, against a bar of 9% and 39% for predicting no change", "least_change_taken_as_resolved": "26%"}, "mean bond length": {"bar": "missed, with an error in a change of 2.7% among films, against a bar of 2% and 22% for predicting no change", "least_change_taken_as_resolved": "4%"}, "mean coordination number": {"bar": "missed, with an error in a change of 13% (15% among films), against a bar of 10% and 69% for predicting no change", "least_change_taken_as_resolved": "17%"}}}, "atoms_in_the_cell": {"Bi": 7, "O": 71, "Si": 4, "Ta": 21}, "density_g_per_cm3": 6.823, "youngs_modulus_gpa": 63.921, "mean_coordination": 5.219, "mean_bond_length_angstrom": 1.985, "formation_energy_ev_per_atom": -2.726, "static_dielectric_constant": 17.294, "refractive_index": 2.026, "tauc_gap_ev": 4.639, "bulk_modulus_gpa": 45.321, "shear_modulus_gpa": 25.267, "electronic_dielectric_constant": 3.939, "hse06_gap_between_levels_at_gamma_ev": 4.782, "failures": [], "structure_from_the_learned_potential": {"cubic_cell_side_angstrom": 11.718, "positions_angstrom": {"Bi": [[5.904, 5.9, 11.154], [6.36, 8.128, 7.064], [4.253, 3.202, 3.1], [8.325, 2.623, 9.37], [9.147, 10.059, 2.978], [4.21, 11.076, 3.635], [10.82, 3.738, 2.467]], "O": [[0.563, 9.25, 10.959], [3.043, 0.028, 10.197], [1.584, 6.982, 9.935], [7.809, 6.542, 0.538], [3.411, 1.203, 2.532], [3.196, 3.086, 4.879], [6.539, 9.869, 5.888], [3.358, 8.712, 11.194], [10.785, 11.073, 10.051], [9.85, 2.192, 10.732], [3.775, 10.425, 7.536], [11.042, 3.252, 8.555], [5.385, 10.659, 9.982], [5.849, 7.679, 9.934], [8.033, 4.307, 10.632], [6.043, 11.644, 2.716], [1.356, 7.396, 4.005], [3.875, 1.702, 7.892], [10.178, 8.443, 8.839], [8.617, 6.58, 9.531], [3.756, 4.792, 7.642], [2.7, 7.885, 1.694], [6.635, 2.007, 10.38], [0.418, 7.545, 1.452], [0.107, 3.149, 0.719], [1.891, 9.733, 5.498], [6.833, 2.267, 1.397], [1.378, 11.527, 0.391], [10.235, 7.482, 11.475], [4.8, 8.724, 3.074], [9.59, 5.053, 1.335], [8.054, 4.398, 6.193], [4.886, 3.6, 0.092], [7.253, 7.733, 3.137], [10.357, 9.607, 1.062], [8.952, 0.422, 2.2], [1.947, 5.864, 0.489], [8.458, 9.727, 10.898], [10.824, 4.855, 10.561], [4.945, 0.946, 0.159], [3.654, 6.028, 3.529], [3.223, 7.73, 7.824], [7.298, 2.71, 4.145], [8.451, 7.195, 6.908], [10.344, 5.87, 7.628], [9.676, 7.568, 2.466], [5.756, 6.854, 5.254], [10.974, 9.766, 4.099], [7.983, 0.068, 4.566], [1.663, 3.993, 10.19], [2.621, 2.317, 0.192], [6.125, 0.173, 7.901], [0.71, 1.393, 9.92], [3.788, 5.482, 10.294], [6.145, 9.272, 0.465], [1.322, 10.409, 8.542], [0.535, 8.242, 6.936], [10.528, 7.192, 5.179], [0.505, 5.14, 2.972], [10.877, 4.329, 5.677], [3.711, 10.564, 1.498], [1.262, 5.672, 7.714], [9.039, 5.344, 3.912], [5.579, 3.39, 6.128], [2.83, 4.264, 1.931], [6.464, 5.357, 2.818], [5.232, 0.662, 5.214], [7.627, 1.789, 6.565], [1.69, 3.16, 6.928], [5.012, 6.867, 1.133], [7.411, 9.352, 8.504]], "Si": [[5.887, 2.254, 0.064], [10.629, 8.008, 1.276], [7.156, 3.107, 5.748], [9.442, 7.098, 8.252]], "Ta": [[4.488, 8.783, 1.111], [6.723, 0.046, 6.055], [3.734, 3.168, 6.693], [9.265, 5.636, 11.121], [1.026, 11.33, 10.258], [0.205, 4.193, 7.269], [3.154, 0.577, 0.631], [2.778, 6.122, 8.707], [2.893, 4.196, 11.602], [11.555, 2.993, 10.589], [8.139, 6.237, 2.444], [5.417, 6.899, 3.492], [1.735, 7.846, 11.602], [7.416, 1.155, 2.935], [6.672, 9.347, 10.222], [9.485, 5.666, 5.73], [2.096, 9.272, 7.284], [4.418, 11.701, 8.68], [0.245, 8.442, 5.011], [10.23, 9.373, 10.512], [2.014, 6.192, 2.524]]}}, "structure_relaxed_by_dft": {"cubic_cell_side_angstrom": 11.658, "positions_angstrom": {"Bi": [[5.906, 5.848, 10.932], [6.251, 8.134, 7.095], [4.247, 3.174, 3.144], [8.447, 2.347, 9.37], [9.125, 10.027, 2.972], [4.218, 10.968, 3.619], [10.823, 3.68, 2.397]], "O": [[0.565, 9.267, 10.921], [3.063, 11.644, 10.204], [1.471, 6.966, 9.902], [7.751, 6.415, 0.483], [3.37, 1.186, 2.532], [3.037, 3.028, 4.829], [6.448, 9.85, 5.84], [3.348, 8.668, 11.115], [10.742, 11.072, 9.93], [9.953, 2.225, 10.895], [3.881, 10.174, 7.607], [10.842, 3.19, 8.55], [5.437, 10.708, 10.043], [5.799, 7.713, 9.827], [8.171, 4.234, 10.308], [6.059, 11.588, 2.706], [1.388, 7.337, 4.002], [3.744, 1.558, 7.798], [10.126, 8.427, 8.762], [8.511, 6.645, 9.497], [3.623, 4.643, 7.653], [2.709, 7.845, 1.701], [6.604, 2.094, 10.336], [0.415, 7.526, 1.465], [0.362, 3.324, 0.677], [2.001, 9.588, 5.498], [6.85, 2.318, 1.415], [1.336, 11.547, 0.399], [10.187, 7.467, 11.386], [4.798, 8.643, 3.047], [9.555, 4.987, 1.259], [7.853, 4.492, 6.114], [4.887, 3.643, 0.134], [7.234, 7.639, 3.158], [10.308, 9.587, 1.066], [8.989, 0.472, 2.232], [1.935, 5.847, 0.504], [8.452, 9.778, 10.847], [10.884, 4.921, 10.451], [4.95, 0.989, 0.232], [3.665, 5.953, 3.523], [3.127, 7.519, 7.815], [7.201, 2.717, 4.136], [8.361, 7.223, 6.842], [10.188, 5.817, 7.574], [9.59, 7.52, 2.417], [5.684, 6.811, 5.31], [10.965, 9.75, 4.088], [7.968, 0.122, 4.592], [1.741, 4.11, 9.994], [2.657, 2.301, 0.074], [6.096, 0.206, 7.901], [0.795, 1.455, 9.803], [3.772, 5.491, 10.294], [6.194, 9.174, 0.488], [1.395, 10.36, 8.512], [0.484, 8.224, 6.919], [10.464, 7.157, 5.112], [0.496, 5.119, 3.002], [10.679, 4.259, 5.629], [3.729, 10.483, 1.463], [1.118, 5.597, 7.644], [9.034, 5.238, 3.821], [5.417, 3.37, 6.045], [2.822, 4.219, 1.937], [6.414, 5.289, 2.827], [5.179, 0.681, 5.203], [7.533, 1.872, 6.586], [1.536, 3.076, 6.88], [4.997, 6.776, 1.006], [7.389, 9.398, 8.452]], "Si": [[5.883, 2.292, 0.096], [10.565, 7.98, 1.254], [7.013, 3.147, 5.726], [9.34, 7.097, 8.19]], "Ta": [[4.502, 8.664, 1.074], [6.677, 0.076, 6.053], [3.575, 3.063, 6.647], [9.262, 5.588, 10.996], [1.029, 11.315, 10.19], [0.054, 4.129, 7.22], [3.154, 0.552, 0.651], [2.611, 5.923, 8.75], [2.894, 4.173, 11.579], [11.595, 3.053, 10.512], [8.095, 6.145, 2.389], [5.412, 6.84, 3.539], [1.717, 7.822, 11.557], [7.415, 1.178, 2.938], [6.677, 9.347, 10.198], [9.349, 5.671, 5.662], [2.127, 9.124, 7.299], [4.396, 11.585, 8.673], [0.265, 8.399, 4.992], [10.205, 9.357, 10.431], [2.013, 6.144, 2.53]]}}, "run_times": ["r²SCAN response to a field in our DFT code, 8 runs (97 to 103 atoms): 36 to 56 s each on one H100.", "r²SCAN+rVV10 relaxation in our DFT code, 4 runs (97 to 103 atoms): 88 to 329 s each on 8 vCPUs (AMD EPYC, Intel Xeon).", "r²SCAN+rVV10 force constants in our DFT code, along moves proposed by the learned potential PET-MAD-S 1.6, 4 runs (97 to 103 atoms): 143 to 265 s each on 8 vCPUs (AMD EPYC)."]}